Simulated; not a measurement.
{"material": "I4₁md NbP(001) on Fm-3m TaN(100)", "family": "joints between two conductors", "design": {"substrate": "TaN Fm-3m", "film": "NbP", "fit": 1}, "method": "One abrupt interface between two stoichiometric slabs in vacuum, at 0 K, with the film strained to the substrate. Indices are on the axes of each space group's standard setting. Each crystal was relaxed beforehand in r²SCAN+rVV10 in VASP. The learned potential PET-MAD ranked its faces and endings, and with D3 chose the arrangement, and but for magnetic metals and some other magnets set the film's thinning and inner displacements and each slab's far face, which DFT holds as they are. On earlier builds of our DFT code (PAW, 480 eV, dipole correction), r²SCAN+rVV10 first relaxed up to 6 Å on each side of the interface, and the same atoms of each slab alone, for up to three pairs of endings. The reported pair is the one that then had the highest work of separation less the cost of its two cuts, which is the potential's less what the bare slabs gain in DFT. The (001) of NbP is cut with its metal outermost. Wherever its bare slab's outer plane isn't yet wholly of P, the method starts that slab again with its outer bilayer slid and turned over, so that each Nb lies over an atom of P in the next bilayer, and each P over one of Nb. The film is then joined to the substrate again. PET-MAD, with D3, tries 48 placings of the two relaxed slabs as rigid bodies, and r²SCAN+rVV10 relaxes the best. That cell ends within 0.05 J/m² of the first, so the first is reported. In the reported joined cell, NbP's outer plane is still wholly of Nb. The other bare slab is the search's own, and may not be its lowest.", "check_against_measurements": {"summary": "The works were compared with published values for 30 pairs. The 6 pairs of solid elements, whose values rest on estimated surface energies, were 0.27 J/m² off (root mean square), but the 24 of a metal on a carbide, nitride or boride, mostly measured as liquid drops and then raised by 28% (the median by which the solid metals' calculated surface energies exceed their liquids' measured surface tensions), were 1.3 J/m² too high on average, and their differences hardly beat predicting none (1.15 against 1.26 J/m²). The work functions of 41 faces, nearly all of elements, were 0.31 eV off, and 0.11 eV too low on average. Works between other compounds, and the distance, are unchecked. About a fifth of the library was added after this comparison: most of its magnets, ordered alloys and semimetals, every crystal of over 24 atoms, and those with Pr, Nd or a noble gas.", "properties": {"work of separation": {"bar": "missed, with an error in a change of 1.18 J/m², against a bar of 0.45 and 1.44 for predicting no change", "least_change_taken_as_resolved": "1.45 J/m²"}, "contact potential": {"bar": "missed, with an error in a change of 0.41 eV, against a bar of 0.30 and 0.82 for predicting no change", "least_change_taken_as_resolved": "0.45 eV"}}}, "warnings": ["Nothing tests how far the two crystals would react in time, or whether this interface could be grown. Other faces, endings or oxygen contents can give very different values."], "caution": "Some of these results are doubtful; see the notes after them.", "substrate": {"formula": "TaN", "space_group": "Fm-3m", "lattice_lengths_A": [4.389, 4.389, 4.389], "face": "(100)", "cells_in_the_ending": 1, "outer_planes_before_relaxing": "TaN, TaN at 2.2 Å", "on_the_relaxed_bare_face": "each element's outermost atom lies at a depth of 0.0 Å for N and 0.4 Å for Ta", "bare_work_function_eV": 3.17}, "film": {"formula": "NbP", "space_group": "I4_1md", "lattice_lengths_A": [3.334, 3.334, 11.399], "face": "(001)", "cells_in_the_ending": 1, "outer_planes_before_relaxing": "Nb, P at 0.9 Å, Nb at 2.8 Å", "on_the_relaxed_bare_face": "each element's outermost atom lies at a depth of 0.0 Å for P and 0.8 Å for Nb", "note": "The lattice lengths are the unstrained crystal's, and the bare levels the strained film's.", "bare_work_function_eV": 4.57}, "fit": "4 cells of NbP(001) on 5 of TaN(100), with [100] along [01-3], in 48.1 Å² and 100 atoms; the film is strained by +4.0% and +4.0% in the plane and −3.3% along its normal", "values": {"work_of_separation_J_per_m2": 1.61, "shortest_distance_across_A": null, "contact_potential_eV": 1.4}, "standard_errors": {}, "definitions": {"work_of_separation_J_per_m2": "The energy to part the interface into two relaxed slabs, with the film still strained.", "shortest_distance_across_A": "The shortest distance between an atom of the substrate and one of the film.", "contact_potential_eV": "The film's work function less the substrate's, on the bare faces that join."}, "search": ["the learned potential PET-MAD, with D3's dispersion, relaxed 32 placings, and has a work of separation of 2.86 J/m² for this one, against its own bare slabs", "TaN ends, before relaxing and in one cell of its face, in TaN, TaN at 2.2 Å", "NbP ends, before relaxing and in one cell of its face, in Nb, P at 0.9 Å, Nb at 2.8 Å"], "other_endings": [], "bonding": null, "structure": {"cell_A": [[3.103, 6.206, 0.0], [-6.206, 3.103, 0.0], [0.0, 0.0, 38.4]], "symbols": "Ta N Ta N Ta N Ta N Ta N Ta N Ta N Ta N Ta N Ta N Ta N Ta N Ta N Ta N Ta N Ta N Ta N Ta N Ta N Ta N Ta N Ta N Ta N Ta N Ta N Ta N Ta N Ta N Ta N Ta N P Nb P Nb P Nb P Nb P Nb P Nb P Nb P Nb P Nb P Nb P Nb P Nb P Nb P Nb P Nb P Nb P Nb P Nb P Nb P Nb", "substrate_atoms": 60, "positions_from_the_learned_potential_A": [[-1.83, 4.55, 6.86], [-3.38, 3.0, 6.5], [-3.34, 3.02, 8.79], [-1.79, 4.58, 9.04], [-1.84, 4.57, 11.25], [-3.4, 3.01, 11.04], [-3.41, 3.08, 13.25], [-1.84, 4.58, 13.57], [-1.73, 4.64, 15.76], [-3.25, 3.05, 15.47], [-3.47, 2.93, 17.73], [-1.91, 4.58, 17.99], [-1.83, 7.65, 6.86], [-3.38, 6.11, 6.5], [-3.34, 6.13, 8.79], [-1.79, 7.68, 9.04], [-1.84, 7.67, 11.25], [-3.4, 6.11, 11.04], [-3.32, 6.15, 13.23], [-1.75, 7.64, 13.56], [-1.8, 7.72, 15.77], [-3.37, 6.14, 15.77], [-3.36, 6.16, 18.23], [-1.79, 7.61, 18.03], [-4.93, 4.55, 6.86], [2.83, 6.11, 6.5], [2.87, 6.13, 8.79], [-4.89, 4.58, 9.04], [-4.95, 4.57, 11.25], [2.8, 6.11, 11.04], [2.97, 6.13, 13.24], [-4.89, 4.66, 13.57], [-4.91, 4.54, 15.77], [2.86, 6.06, 15.45], [2.9, 6.3, 17.72], [-4.96, 4.73, 18.01], [1.27, 4.55, 6.86], [-0.28, 3.0, 6.5], [-0.24, 3.02, 8.79], [1.31, 4.58, 9.04], [1.26, 4.57, 11.25], [-0.3, 3.01, 11.04], [-0.2, 3.13, 13.24], [1.39, 4.61, 13.56], [1.26, 4.6, 15.76], [-0.2, 3.02, 15.45], [-0.44, 3.11, 17.71], [1.38, 4.64, 17.99], [-1.83, 1.45, 6.86], [-0.28, 6.11, 6.5], [-0.24, 6.13, 8.79], [-1.79, 1.48, 9.04], [-1.84, 1.46, 11.25], [-0.3, 6.11, 11.04], [-0.25, 6.05, 13.24], [-1.78, 1.49, 13.39], [-1.7, 1.44, 15.52], [-0.24, 6.22, 15.44], [-0.1, 6.11, 17.71], [-1.84, 1.52, 17.61], [-1.82, 1.5, 31.9], [0.51, 2.28, 31.1], [-3.37, 2.28, 29.19], [-1.04, 3.05, 28.28], [-1.04, 6.94, 26.43], [-1.82, 1.5, 25.55], [0.51, 6.16, 23.68], [-0.27, 0.72, 22.81], [-1.82, 1.5, 20.92], [0.54, 2.22, 20.17], [-0.27, 4.61, 31.9], [2.07, 5.38, 31.1], [-1.81, 5.38, 29.19], [0.51, 6.16, 28.28], [-2.59, 3.83, 26.43], [-0.26, 4.6, 25.55], [-1.04, 3.05, 23.68], [1.31, 3.82, 22.8], [-0.26, 4.61, 20.96], [1.96, 5.34, 20.16], [-4.92, 3.05, 31.9], [-2.59, 3.83, 31.1], [-0.26, 0.72, 29.19], [-4.14, 4.6, 28.28], [2.07, 5.38, 26.43], [-4.92, 3.05, 25.55], [-2.59, 7.71, 23.68], [-3.36, 2.28, 22.81], [-4.92, 3.06, 20.92], [-2.49, 3.87, 20.16], [-3.37, 6.16, 31.9], [-1.04, 6.93, 31.1], [1.29, 3.83, 29.19], [-2.59, 7.71, 28.28], [0.51, 2.28, 26.43], [-3.37, 6.16, 25.55], [-4.15, 4.6, 23.68], [-1.83, 5.39, 22.8], [-3.37, 6.16, 20.88], [-1.07, 7.0, 20.17]], "relaxed_positions_A": [[-1.83, 4.55, 6.86], [-3.38, 3.0, 6.5], [-3.34, 3.02, 8.79], [-1.79, 4.58, 9.04], [-1.84, 4.57, 11.25], [-3.4, 3.01, 11.04], [-3.13, 3.22, 13.23], [-1.59, 4.72, 13.63], [-1.58, 4.74, 15.83], [-3.1, 3.16, 15.5], [-3.24, 3.02, 17.78], [-1.66, 4.69, 18.15], [-1.83, 7.65, 6.86], [-3.38, 6.11, 6.5], [-3.34, 6.13, 8.79], [-1.79, 7.68, 9.04], [-1.84, 7.67, 11.25], [-3.4, 6.11, 11.04], [-3.1, 6.3, 13.24], [-1.56, 7.83, 13.65], [-1.7, 7.87, 15.83], [-3.17, 6.25, 15.67], [-3.16, 6.24, 18.05], [-1.56, 7.73, 18.12], [-4.93, 4.55, 6.86], [2.83, 6.11, 6.5], [2.87, 6.13, 8.79], [-4.89, 4.58, 9.04], [-4.95, 4.57, 11.25], [2.8, 6.11, 11.04], [3.11, 6.26, 13.24], [-4.69, 4.73, 13.64], [-4.67, 4.66, 15.83], [2.97, 6.23, 15.51], [3.16, 6.45, 17.78], [-4.75, 4.82, 18.17], [1.27, 4.55, 6.86], [-0.28, 3.0, 6.5], [-0.24, 3.02, 8.79], [1.31, 4.58, 9.04], [1.26, 4.57, 11.25], [-0.3, 3.01, 11.04], [0.02, 3.21, 13.24], [1.53, 4.73, 13.65], [1.42, 4.63, 15.83], [-0.06, 3.07, 15.5], [-0.22, 3.26, 17.78], [1.6, 4.78, 18.1], [-1.83, 1.45, 6.86], [-0.28, 6.11, 6.5], [-0.24, 6.13, 8.79], [-1.79, 1.48, 9.04], [-1.84, 1.46, 11.25], [-0.3, 6.11, 11.04], [-0.03, 6.28, 13.24], [-1.57, 1.64, 13.42], [-1.67, 1.52, 15.54], [-0.13, 6.29, 15.49], [0.1, 6.17, 17.74], [-1.6, 1.62, 17.65], [-1.63, 1.61, 32.03], [0.7, 2.39, 31.23], [-3.18, 2.38, 29.32], [-0.85, 3.16, 28.41], [-0.85, 7.04, 26.56], [-1.63, 1.61, 25.67], [0.7, 6.26, 23.8], [-0.09, 0.83, 22.9], [-1.63, 1.61, 21.0], [0.72, 2.31, 20.21], [-0.08, 4.71, 32.03], [2.25, 5.49, 31.23], [-1.63, 5.49, 29.32], [0.7, 6.26, 28.41], [-2.4, 3.94, 26.56], [-0.08, 4.71, 25.67], [-0.85, 3.17, 23.8], [1.49, 3.93, 22.9], [-0.07, 4.72, 21.04], [2.15, 5.45, 20.18], [-4.73, 3.16, 32.03], [-2.4, 3.94, 31.23], [-0.08, 0.83, 29.32], [-3.96, 4.71, 28.41], [2.25, 5.49, 26.56], [-4.73, 3.16, 25.67], [-2.4, 7.81, 23.79], [-3.17, 2.39, 22.9], [-4.73, 3.16, 21.01], [-2.3, 3.97, 20.2], [-3.18, 6.27, 32.03], [-0.85, 7.04, 31.23], [1.47, 3.94, 29.32], [-2.4, 7.82, 28.41], [0.7, 2.39, 26.56], [-3.18, 6.26, 25.67], [-3.96, 4.71, 23.79], [-1.64, 5.5, 22.9], [-3.18, 6.27, 20.97], [-0.87, 7.13, 20.18]], "largest_force_eV_per_A": 0.072}, "notes_on_the_results": {"warnings": ["Alone, the slab of NbP has rearranged, moving an atom of Nb by 2.0 Å. Its bare levels are that slab's, and the work is measured against it.", "The new slab is one more start, and not a search of the face's reconstructions, and the second joined cell is one more placing. A lower joined cell would have a higher work, and could have another line-up and dipole. The comparison with measurements had each search's own bare slabs and joined cell, so it doesn't test a work that is found this way.", "The two joined cells are within 0.15 J/m² of each other, so either may form."], "why_null": "Values of shortest_distance_across_A and bonding that aren't known to be sound are left out."}, "run_times": ["structure search with the learned potential PET-MAD and D3 (100 atoms): 116 s on 16 vCPUs (AMD EPYC).", "r²SCAN+rVV10 relaxation of a slab in our DFT code, 4 runs (40 to 100 atoms): 56 to 417 s each on 16 vCPUs (AMD EPYC, Intel Xeon).", "r²SCAN+rVV10 single point of a slab in our DFT code, 3 runs (40 to 100 atoms): 43 to 298 s each on 16 vCPUs (AMD EPYC).", "r²SCAN+rVV10 single point of a slab in our DFT code, 3 runs (60 to 100 atoms): 106 to 254 s each on 16 vCPUs (AMD EPYC).", "r²SCAN+rVV10 single point of a slab in our DFT code, 2 runs (40 atoms): 64 to 77 s each on 8 vCPUs (AMD EPYC, Intel Xeon).", "r²SCAN+rVV10 relaxation of a slab in our DFT code (40 atoms): 36 s on 8 vCPUs (AMD EPYC).", "search of a film's placings with the learned potential PET-MAD and D3 (100 atoms): 47 s on 16 vCPUs (AMD EPYC).", "r²SCAN+rVV10 relaxation of a slab in our DFT code, 2 runs (100 atoms): 404 to 687 s each on 16 vCPUs (AMD EPYC, Intel Xeon)."]}